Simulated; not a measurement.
{"formula": "Ti2VSb", "space_group": "P4_2/mmc", "property": "Bader charges", "method": {"name": "r²SCAN, with Bader's analysis of the density", "program": "our DFT code", "known_error": "In our tests on over 100 crystals, our DFT code's and VASP's mean charges of an element differed by 0.01 e in the median, and by about 0.3 e at most, in perchlorates, where our DFT code's match a calculation with all the electrons."}, "notes": ["A Bader charge is not an oxidation state: in a salt it's usually smaller, and in an alloy it also counts how the atoms share the space.", "Our own script averages the atoms' charges, and gives any maximum of the density on a bond between two like atoms of a non-metal or metalloid to those atoms.", "Electrons between the atoms, as in an electride, count as an atom's unless the density has a maximum there.", "The values leave out spin–orbit coupling.", "The remaining notes are on the crystal's structure and ground state.", "r²SCAN can give a metal moments that are too large, or that the real one lacks, and can choose the wrong order."], "values": {"mean_charges_e": {"Ti": 0.72, "V": 0.26, "Sb": -1.7}, "mean_basin_volumes_Å3": {"Ti": 13.0, "V": 14.7, "Sb": 27.1}}, "structure": {"cell": {"a": 5.12, "c": 5.175}, "sites": [["Ti", "4j", 0.2518, 0, 0], ["V", "2f", 0.5, 0.5, 0.25], ["Sb", "2c", 0, 0.5, 0]], "relaxed_in": "r²SCAN", "starting_structure": "a calculated one from the Open Quantum Materials Database"}, "ground_state": {"method": "r²SCAN", "program": "our DFT code", "energy_above_hull_meV_per_atom": 34, "magnetic_order": "antiferromagnetic"}, "run_times": {"this_property": ["Our DFT code, r²SCAN single point with Bader charges (16 atoms, 320 k-points, spin-polarised): 27 s on 16 vCPUs (AMD EPYC)."]}}